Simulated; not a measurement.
{"formula": "Lu3PtAl3Si2", "space_group": "P-62m", "property": "Bader charges", "method": {"name": "r²SCAN, with Bader's analysis of the density", "program": "our DFT code", "known_error": "In our tests on over 100 crystals, our DFT code's and VASP's mean charges of an element differed by 0.01 e in the median, and by about 0.3 e at most, in perchlorates, where our DFT code's match a calculation with all the electrons."}, "notes": ["A Bader charge is not an oxidation state: in a salt it's usually smaller, and in an alloy it also counts how the atoms share the space.", "Our own script averages the atoms' charges, and gives any maximum of the density on a bond between two like atoms of a non-metal or metalloid to those atoms.", "Electrons between the atoms, as in an electride, count as an atom's unless the density has a maximum there.", "The values leave out spin–orbit coupling."], "values": {"mean_charges_e": {"Lu": 1.52, "Pt": -3.99, "Al": 1.47, "Si": -2.49}, "mean_basin_volumes_Å3": {"Lu": 14.8, "Pt": 34.8, "Al": 9.2, "Si": 28.5}}, "structure": {"cell": {"a": 6.752, "c": 4.152}, "sites": [["Lu", "3f", 0.4189, 0, 0], ["Pt", "1a", 0, 0, 0], ["Al", "3g", 0.7613, 0, 0.5], ["Si", "2d", "1/3", "2/3", 0.5]], "relaxed_in": "r²SCAN", "starting_structure": "a calculated one from the Open Quantum Materials Database"}, "ground_state": {"method": "r²SCAN", "program": "our DFT code", "energy_above_hull_meV_per_atom": 0, "magnetic_order": "none"}, "run_times": {"this_property": ["Our DFT code, r²SCAN single point with Bader charges (9 atoms, 768 k-points): 34 s on 4 vCPUs (Intel Xeon)."]}}